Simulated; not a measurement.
{"formula": "GeS", "space_group": "P6_3mc", "property": "spontaneous polarisation and its reversal", "method": {"name": "r²SCAN+rVV10, with a search for a non-polar structure from which the Berry phase could be followed, at 0 K", "program": "The DFT code, with our own scripts for that search", "known_error": "In our tests on eight crystals a second program repeated the reference's energy within about 4 meV per atom, but those references all had sound paths to their crystals, and lay less than 200 meV per atom above them."}, "notes": ["The reference was relaxed with its symmetry held, and is given with its own axes, origin and order of sites.", "The search went on to far references, which take a large shear, or a shift of over 1.2 Å for some atom or 0.56 Å as a root mean square.", "References were sought only in the crystal's primitive cell. An antipolar order that needs a larger cell wasn't tried, and could lie far lower, even below the crystal."], "caution": "Some of these results are doubtful; see the notes after them.", "structure": {"cell": {"a": 3.485, "c": 8.922}, "sites": [["Ge", "2a", 0, 0, 0], ["S", "2b", "1/3", "2/3", 0.1505]], "relaxed_in": "r²SCAN+rVV10", "starting_structure": "a calculated one from the Alexandria database"}, "values": {"spontaneous_polarisation_μC_per_cm2": null, "switching_barrier_upper_bound_meV_per_atom": null, "polar_well_depth_upper_bound_meV_per_atom": null, "ideal_switching_field_upper_bound_MV_per_cm": null, "reference_energy_above_the_crystal_meV_per_atom": 143, "reference_structure": {"space_group": "P6_3/mmc", "cell": {"a": 3.7, "c": 6.719}, "sites": [["Ge", "2a", 0, 0, 0], ["S", "2c", "1/3", "2/3", 0.25]]}}, "ground_state": {"method": "r²SCAN+rVV10", "program": "dft", "energy_above_hull_meV_per_atom": 85, "magnetic_order": "none"}, "notes_on_the_results": {"notes": ["No polarisation or barrier is given. The reference is a non-polar structure halfway to the reversed crystal, but it has no gap, or one under 0.15 eV, in r²SCAN+rVV10 (whose gaps are usually too narrow). Each atom is taken straight to a nearby place of its kind in the reversed copy, so routes on which a group turns far, and most on which layers slide, aren't tried.", "With no path to it, a reference this high says little of how firmly the crystal is polar, and no depth is given for the polar well.", "A far one, in space group Cccm, lies 292 meV per atom above the crystal. It gives no polarisation, since it has no gap, or one under 0.15 eV, in r²SCAN+rVV10 (whose gaps are usually too narrow).", "The remaining notes are on the crystal's structure and ground state.", "Another structure of this formula, a measured one (COD 2107064) in space group Pnma, lies 65 meV per atom below the crystal.", "At its size, the gap in r²SCAN+rVV10 is typically 20 to 40% too narrow, by our tests, and can be under half the real one."]}, "run_times": {"this_property": ["r²SCAN+rVV10 relaxation, 4 runs (4 atoms): from 8 s (324 k-points, 11 steps) to 21 s (240 k-points, 16 steps) on 4 vCPUs, summing to 50 s.", "r²SCAN+rVV10 relaxation, 2 runs (4 atoms, 5 steps): 10 s (3,240 k-points) and 13 s (2,688 k-points) on 16 vCPUs (AMD EPYC).", "Together these used 9.5 vCPU-minutes."]}}